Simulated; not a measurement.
{"formula": "BaPdAs", "space_group": "I4_1md", "property": "optical response and colour of a metal", "method": {"name": "r²SCAN+rVV10", "program": "dft", "known_error": "In our tests on 21 metals, its reflectance near 633 nm missed the measured one by 4 percentage points in the median, but by 19 to 28 in copper, TiN and AuAl₂, and in an earlier test by 38 in VN."}, "notes": ["The spectrum is that of independent particles, without local fields or spin–orbit coupling. The free electrons' damping isn't calculated, but taken as 0.1 eV. The transitions between bands are smeared by 0.1 eV, and their lifetimes, which would smooth peaks and dips, are left out.", "A reflectance is a flat surface's at normal incidence, and the colour is that of its mirror reflection in daylight. They and ε are means over polarisations. The film is free-standing and has that mean ε, and the sunlight is AM1.5G. The sphere is far smaller than the wavelength, and a value for a range is a mean over photon energy. The dip is the lowest clear local minimum from 390 to 750 nm, and its place is only rough.", "The lowest plasmon is taken as the first energy at which ε₁ rises through zero with an ε₂ under 2, or under 5 if that zero is sharp. The strongest peak of energy loss can lie far higher. Over 8 eV ε₁ often grazes zero, so the plasmon can be many eV wide, and another zero could have counted. Its energy hasn't been tested against measurement."], "caution": "The crystal's structure or ground state is in some doubt; see the notes after the results.", "structure": {"cell": {"a": 4.483, "c": 15.158}, "sites": [["Ba", "4a", 0, 0, 0], ["Pd", "4a", 0, 0, 0.4146], ["As", "4a", 0, 0, 0.5816]], "relaxed_in": "r²SCAN+rVV10", "starting_structure": "a calculated one from the Alexandria database"}, "values": {"unscreened_plasma_energy_of_free_electrons_eV": 3.12, "least_unscreened_plasma_energy_over_polarisations_eV": 2.43, "polarisation_of_plasmon_and_onset": "across c", "lowest_plasmon_eV": 10.25, "interband_onset_eV": null, "reflectance_percent": {"450 nm": 31, "550 nm": 40, "633 nm": 40, "650 nm": 39}, "permittivity_at_633_nm": {"ε1": 0.16, "ε2": 9.6}, "dip_in_reflectance": {"wavelength_nm": 410, "reflectance_percent": 25}, "interband_ε2": {"0.5 eV": 23, "0.75 eV": 20, "1 eV": 16, "1.25 eV": 11, "1.5 eV": 9.9, "2 eV": 8.8, "3 eV": 5.3, "5 eV": 5.9}, "colour_CIELAB": {"L*": 68, "a*": -3, "b*": 10, "C*": 11}, "sunlight_absorbed_by_an_opaque_piece_percent": 58, "daylight_through_a_10_nm_film_percent": 52, "width_of_hyperbolic_range_eV": 0.01, "absorption_of_a_small_sphere_in_water_um2_per_um3": {"400 to 700 nm": 21, "700 to 1350 nm": 11}, "mean_interband_ε2_from_800_to_2500_nm": 16}, "ground_state": {"method": "r²SCAN+rVV10", "program": "dft", "energy_above_hull_meV_per_atom": 14, "magnetic_order": "none"}, "notes_on_the_results": {"notes": ["The free electrons' plasma energy is 3.12 eV (3.4 across c and 2.4 along c). The plasmon is given for light polarised across c, where the crystal conducts best. That polarisation's ε₁ first rises through zero at 1.26 eV, but with an ε₂ of 7.0 that is too damped to count as a plasmon. The lowest zero that is sharp, or has little loss, is the plasmon at 10.25 eV.", "Up to 8 eV, the mean ε₂ of the transitions between bands has a local peak of 7.8 at 3.6 eV. For light polarised across c, the ε₂ of the transitions between bands is already over 1 at 0.3 eV, the lowest energy that is looked at, so no onset is given. A clear window, in which it stays under 1 just above the plasmon, is looked for only where the plasmon lies under 5 eV.", "At 633 nm, by axis, ε is 4.4 + 6.5i across c and −8.4 + 16i along c. Depending on the polarisation, it reflects 28% across c and 63% along c, a contrast of 34 points by the unrounded values.", "Between 0.5 and 5 eV, a small sphere of it in water absorbs with its most prominent peak at 2.80 eV, where its cross-section for each volume is 28 μm² per μm³ and ε is −0.26 + 4.2i for the polarisation that absorbs most. By 5 eV that cross-section has risen further, to 56. The sphere's plasmon needs ε₁ near −3.5 and a small ε₂.", "From 1.63 eV to 2.83 eV, ε₁ is negative for one polarisation and positive for another, and that is the widest of several such stretches. But to count as hyperbolic it has to be larger in size than ε₂ in both, and no such range is 0.05 eV wide. Within that stretch it comes nearest at 2.20 eV, where ε is 5.8 + 5.8i across c and −8.0 + 7.0i along c.", "The remaining notes are on the crystal's structure and ground state.", "The crystal lies 14 meV per atom above another structure of this formula, one built by analogy with a form of SrPdAs, in space group P6_3/mmc.", "Another structure of this formula, one from the Materials Project in space group P-6m2, lies 12 meV per atom below the crystal."]}, "run_times": {"this_property": ["r²SCAN+rVV10 single point with independent-particle optics (6 atoms, 400 k-points, 200-point k-mesh for the optics, 107 bands, k·p interpolation between the k-points): 71 s on 4 vCPUs (Intel Xeon)."]}}